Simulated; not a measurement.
{"formula": "LiOsO4", "space_group": "P2/c", "property": "Mössbauer parameters", "of": {"nucleus": "189Os"}, "method": {"name": "r²SCAN", "program": "dft", "known_error": "These runs use's own PAW data, which differ from the ground state's."}, "notes": ["The parameters are for atoms at rest. Velocities are for the γ ray of 36.2 keV. The coupling is eQVzz, for the ground level's tabulated quadrupole moment Q of +860 mb (Stone, IAEA, INDC(NDS)-0833, 2021).", "The isomer shift is against a source of ¹⁸⁹Ir, from the density at the nucleus by a straight line that is fitted to the measured shifts of 5 sites. So few sites, none of them in an alloy, make the known error itself unsure, and three of them are complex ions, which we calculated in salts of our own choice. We haven't compared this nucleus's calculated couplings with measured ones.", "Spin–orbit coupling is left out, which can move the gradients at and beside Os. In our tests it moved some heavy elements' by next to nothing, and Bi's in Bi₂Se₃ by over half."], "values": {"sites": {"Os": {"isomer_shift_mm_per_s": -1.85, "quadrupole_coupling_mm_per_s": -11.17, "Vzz_1e21_V_per_m2": -15.7, "asymmetry": 0.21, "Vzz_axis": "along c"}}}, "structure": {"cell": {"a": 4.743, "b": 5.557, "c": 4.95, "beta": 92.72}, "sites": [["Li", "2e", 0, 0.1652, 0.25], ["Os", "2f", 0.5, 0.6716, 0.25], ["O", "4g", 0.2396, 0.1347, 0.6156], ["O", "4g", 0.2985, 0.3915, 0.0629]], "relaxed_in": "r²SCAN", "starting_structure": "a calculated one from the Open Quantum Materials Database"}, "ground_state": {"method": "r²SCAN", "program": "dft", "energy_above_hull_meV_per_atom": 15, "magnetic_order": "none"}, "notes_on_the_results": {"notes": ["By Löwdin's projections in the DFT code, Os's d orbitals hold 5.51 electrons, and dxy + dx²−y² − (dxz + dyz)/2 − dz² is −0.21, with z along the axis of Vzz. These counts move charge from anions to cations, so they compare only between sites with like neighbours, and to about 0.03 electron. A positive imbalance makes Vzz more positive, but uneven p orbitals, which aren't counted, often outweigh it."]}, "run_times": {"this_property": ["r²SCAN single point with electric field gradients (12 atoms, 1,440 k-points): 37 s on 4 vCPUs (Intel Xeon).", "r²SCAN single point with electric field gradients on a coarser k-mesh as a check (12 atoms, 660 k-points): 44 s on 4 vCPUs (Intel Xeon).", "r²SCAN single point (12 atoms, 660 k-points): 17 s on 16 vCPUs (Intel Xeon).", "Together these used 9.9 vCPU-minutes."]}}